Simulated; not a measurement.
{"formula": "NaTl5I6", "space_group": "C2/m", "property": "effective masses", "method": {"name": "r²SCAN+rVV10 without spin–orbit coupling or phonons, as the bare bands' conductivity masses, averaged over each edge's carriers at 300 K", "program": "The DFT code and BoltzTraP2 26.3.1", "known_error": "Without spin–orbit coupling, masses in compounds of Tl, Pb, Bi, Po or At can be far off, and in our tests on two lead chalcogenides were about four times the measured ones or more."}, "notes": ["A carrier's mass is the harmonic mean over directions.", "The distance to the next band is the least at one k-point, among the states within 0.1 eV of the edge.", "Spin–orbit coupling on its heavy atoms can change the masses markedly.", "Coordinates of k are in the reciprocal axes of the conventional cell.", "The remaining notes are on the crystal's structure and ground state.", "Without spin–orbit coupling, the gap in r²SCAN+rVV10 of a halide of Tl or Pb is typically about 10% too narrow.", "With spin–orbit coupling a gap in r²SCAN+rVV10 is usually too narrow, so it needn't be nearer the real one than the gap without."], "values": {"electron_mass_mₑ": 0.35, "electron_masses_by_direction_mₑ": {"at 8° from the normal to the bc plane": 0.32, "at 8° from c": 0.36, "along b": 0.38}, "electron_density_of_states_mass_mₑ": 0.64, "effective_density_of_conduction_states_at_300_K_per_cm3": 1.3e+19, "conduction_bottom_at": "zone-boundary point k = (0.5, 0.5, −0.5)", "distance_to_the_next_conduction_band_eV": 0.68, "hole_mass_mₑ": 0.76, "hole_masses_by_direction_mₑ": {"at 8° from c": 0.52, "along b": 0.85, "at 8° from the normal to the bc plane": 1.2}, "hole_density_of_states_mass_mₑ": 0.95, "effective_density_of_valence_states_at_300_K_per_cm3": 2.3e+19, "valence_top_at": "zone-boundary point k = (0, 1, 0)", "distance_to_the_next_valence_band_eV": 0.08}, "structure": {"cell": {"a": 8.46, "b": 14.47, "c": 8.397, "beta": 109.28}, "sites": [["Na", "2a", 0, 0, 0], ["Tl", "2d", 0, 0.5, 0.5], ["Tl", "4g", 0, 0.3367, 0], ["Tl", "4h", 0, 0.1744, 0.5], ["I", "4i", 0.2308, 0, 0.7485], ["I", "8j", 0.234, 0.1576, 0.2347]], "relaxed_in": "r²SCAN+rVV10", "starting_structure": "a calculated one from the Alexandria database"}, "ground_state": {"method": "r²SCAN+rVV10", "program": "dft", "energy_above_hull_meV_per_atom": 22, "magnetic_order": "none"}, "run_times": {"this_property": ["r²SCAN+rVV10 single point with band energies, 6 runs (12 atoms, 3×3×3 k-mesh): from 14 s (bands at 39 k-points) to 60 s (bands at 320 k-points) on 16 vCPUs (Intel Xeon), summing to 3.8 min.", "BoltzTraP2, band interpolation and Boltzmann transport (12 atoms, 5 bands, 649 irreducible k-points): 19 s on 4 vCPUs (AMD EPYC).", "Together these used 61 vCPU-minutes."]}}